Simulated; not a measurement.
{"formula": "BiGeTe3", "space_group": "P-31m", "property": "effective masses", "method": {"name": "r²SCAN+rVV10 without spin–orbit coupling or phonons, as the bare bands' conductivity masses, averaged over each edge's carriers at 300 K", "program": "The DFT code and BoltzTraP2 26.3.1", "known_error": "In our tests on two lead chalcogenides, of whose gaps spin–orbit coupling takes much, masses without it were about four times the measured ones or more."}, "notes": ["A carrier's mass is the harmonic mean over directions.", "The distance to the next band is the least at one k-point, among the states within 0.1 eV of the edge.", "Coordinates of k are in the reciprocal axes of the conventional cell.", "The remaining notes are on the crystal's structure and ground state.", "Without spin–orbit coupling, the gap in r²SCAN+rVV10 of a compound of Pb, Bi or Po can be far wider than the real one, as it is in PbTe and Bi₂Te₃.", "With spin–orbit coupling a gap in r²SCAN+rVV10 is usually too narrow, so it needn't be nearer the real one than the gap without."], "caution": "Some of these results are doubtful; see the notes after them.", "structure": {"cell": {"a": 7.359, "c": 7.258}, "sites": [["Bi", "2c", "1/3", "2/3", 0], ["Ge", "2e", 0, 0, 0.1661], ["Te", "6k", 0.3349, 0, 0.277]], "relaxed_in": "r²SCAN+rVV10", "starting_structure": "a calculated one, made by putting other elements into a structure from the Materials Project or the Crystallography Open Database and relaxing it with the learned potential PET-OMat"}, "values": {"electron_mass_mₑ": 0.2, "electron_masses_by_direction_mₑ": {"in the ab plane": 0.22, "along c": 0.17}, "electron_density_of_states_mass_mₑ": 0.32, "effective_density_of_conduction_states_at_300_K_per_cm3": 4.6e+18, "conduction_bottom_at": "near k = (0.34, 0.33, 0.07)", "distance_to_the_next_conduction_band_eV": 0.61, "hole_mass_mₑ": 0.47, "hole_masses_by_direction_mₑ": {"in the ab plane": 0.72, "along c": 0.27}, "hole_density_of_states_mass_mₑ": 0.7, "effective_density_of_valence_states_at_300_K_per_cm3": 1.5e+19, "valence_top_at": "A", "distance_to_the_next_valence_band_eV": 0.58}, "ground_state": {"method": "r²SCAN+rVV10", "program": "dft", "energy_above_hull_meV_per_atom": 0, "magnetic_order": "none"}, "notes_on_the_results": {"notes": ["Spin–orbit coupling, which is left out, takes much of HSE06's gap, so the real masses may be far from these, and even several times lighter.", "Spin–orbit coupling may invert these bands, which would make these masses false."]}, "run_times": {"this_property": ["r²SCAN+rVV10 single point with band energies, 6 runs (10 atoms, 81 k-points): from 8 s (bands at 33 k-points) to 19 s (bands at 320 k-points) on 16 vCPUs (AMD EPYC), summing to 77 s.", "r²SCAN+rVV10 single point with band energies (10 atoms, 81 k-points, bands at 1 k-point): 7 s on 4 vCPUs (AMD EPYC).", "BoltzTraP2, band interpolation and Boltzmann transport (10 atoms, 2 bands, 649 irreducible k-points): 13 s on 4 vCPUs (AMD EPYC).", "Together these used 22 vCPU-minutes."]}}